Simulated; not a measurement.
{"material": "YCu₅ on AlN(000-1)", "family": "contacts to nitride semiconductors", "design": {"semiconductor": "AlN", "face": "(000-1)", "contact": "YCu5"}, "name": "YCu₅ on AlN(000-1)", "semiconductor": "AlN", "semiconductor_face": "(000-1)", "contact": "YCu5", "contact_structure": "relaxed from COD 2106139", "contact_space_group": "P6/mmm", "spin": "none, so any magnetic order is left out", "terminating_element": null, "segregated_element": null, "method": "Periodic cells of alternating semiconductor and contact, each with two interfaces and its own orientation of the contact, which takes the strain. The learned potential PET-MAD chose each cell's endings and arrangement. Our DFT code then relaxed all but the semiconductor's middle in r²SCAN (PAW, 480 eV). A barrier joins r²SCAN's Fermi level to the bulk's HSE06 band edges through the electrostatic potential in that middle, with spin–orbit coupling in the valence edge. It is the named face's, and the interface energy is the mean of that face's and the opposite one's. The interface energy is against the bulk semiconductor and the strained contact, whose strain energy is the learned potential's, at the chemical potentials given, which are in the middle of any range that is left free, and against the pure element for any added atoms. That with no reservoir has each cell at the potentials that favour it least, of those that the two crystals allow. A relaxation has settled once its forces are under 0.12 eV/Å and the next step promises under 0.03 eV, or once they are under 0.35 eV/Å and two steps have gained under 0.03 eV.", "check_against_measurements": {"summary": "This method failed its comparison with measurements on such contacts. Against published electron barriers of 13 contacts on GaN and AlN, it was 1.16 eV off (root mean square), though studies of n-type and p-type layers differ by more than that among themselves. Within one study, the difference between two contacts was 1.00 eV off, which is worse than the 0.42 eV of predicting none. AlGaN₂, BN, most compounds and interface energies are unchecked. That comparison came before the search was made to favour stoichiometric faces, and a rerun of most of its cases was still worse than predicting none. The calculated gaps of GaN and AlN are 3.15 and 5.61 eV, against a measured 3.43 (Liu et al., MRS Proceedings) and 6.02 (Physical Review B 82, 075208, 2010). So these values are this method's, and aren't known to be a real contact's.", "properties": {}}, "notes": ["on this polar face the barrier is rough, as the potential's slope in the semiconductor's middle is followed in a straight line to the face", "every interface is clean and at 0 K; the search lets the outer 3 to 4 Å of each crystal mix, which for a reactive metal can take up most or all of the contact, as that may be only 11 Å thick", "the search is short and can miss the lowest arrangement, and the barriers have no image lowering or band bending", "the k-mesh is shifted to leave out the zone's centre, so states at a band's very edge aren't sampled; a negative barrier means that the Fermi level lies in the band, and its size is rough", "VASP supplied the band edges' small steps from the k-mesh to the true extrema, and the spin–orbit shift", "in choosing the cells, any more or less N than a stoichiometric face has was priced at whichever end of the semiconductor's range of chemical potentials favours it least", "the search could add or remove outer atoms, so the element that meets the contact needn't be the one that usually ends this face"], "electron_barrier_eV": 2.4, "hole_barrier_eV": 3.21, "hse06_band_gap_eV": 5.61, "interface_energy_J_per_m2": 1.54, "interface_energy_with_no_reservoir_J_per_m2": 1.7, "values_are": "means over the cells", "cells_without_a_result": 0, "barrier_standard_error_eV": 0.19, "barrier_standard_error_is": "from the 0.27 eV by which such a contact's cells usually scatter", "chemical_potentials_against_the_elements_eV": {"Al": -1.63, "N": -1.63, "Y": -0.6, "Cu": -0.12}, "cells": [{"contact_face": "(10-10)", "contact_strains_percent": [-0.1, -6.7], "area_angstrom2": 75.2, "formula": "Al81Cu57N81Y13", "electron_barrier_eV": 2.26, "hole_barrier_eV": 3.35, "interface_energy_J_per_m2": 1.64, "rough_electron_barrier_at_the_opposite_face_eV": 2.47, "k_mesh": [4, 4, 1], "largest_force_eV_per_angstrom": 0.111, "relaxation_settled": true, "thickest_mixed_layer_angstrom": 0.0, "contact_atoms": 70, "contact_atoms_over_3.6_angstrom_from_the_semiconductors": 48, "structure_from_the_learned_potential": {"lattice_angstrom": [[9.318, 0.0, 0.0], [4.659, 8.069, 0.0], [-1.321, 3.694, 36.173]], "species": ["Y", "Y", "Y", "Y", "Cu", "Cu", "Cu", "Cu", "Cu", "Cu", "Cu", "Cu", "Cu", "Cu", "Cu", "Cu", "Cu", "Cu", "Cu", "Cu", "Cu", "Cu", "Cu", "Al", "Al", "Al", "Al", "Al", "Al", "Al", "Al", "Al", "N", "N", "N", "N", "N", "N", "N", "N", "N", "Al", "Al", "Al", "Al", "Al", "Al", "Al", "Al", "Al", "N", "N", "N", "N", "N", "N", "N", "N", "N", "Al", "Al", "Al", "Al", "Al", "Al", "Al", "Al", "Al", "N", "N", "N", "N", "N", "N", "N", "N", "N", "Al", "Al", "Al", "Al", "Al", "Al", "Al", "Al", "Al", "N", "N", "N", "N", "N", "N", "N", "N", "N", "Al", "Al", "Al", "Al", "Al", "Al", "Al", "Al", "Al", "N", "N", "N", "N", "N", "N", "N", "N", "N", "Al", "Al", "Al", "Al", "Al", "Al", "Al", "Al", "Al", "N", "N", "N", "N", "N", "N", "N", "N", "N", "Al", "Al", "Al", "Al", "Al", "Al", "Al", "Al", "Al", "N", "N", "N", "N", "N", "N", "N", "N", "N", "Al", "Al", "Al", "Al", "Al", "Al", "Al", "Al", "Al", "N", "N", "N", "N", "N", "N", "N", "N", "N", "Al", "Al", "Al", "Al", "Al", "Al", "Al", "Al", "Al", "N", "N", "N", "N", "N", "N", "N", "N", "N", "Y", "Y", "Cu", "Y", "Cu", "Y", "Y", "Cu", "Cu", "Cu", "Cu", "Cu", "Cu", "Cu", "Cu", "Cu", "Cu", "Cu", "Cu", "Cu", "Cu", "Cu", "Cu", "Y", "Y", "Y", "Y", "Cu", "Cu", "Cu", "Cu", "Cu", "Cu", "Cu", "Cu", "Cu", "Cu", "Cu", "Cu", "Cu", "Cu", "Cu", "Cu", "Cu", "Cu", "Cu", "Cu"], "cartesian_positions_angstrom": [[6.204, 1.536, -14.905], [10.859, 5.518, -14.877], [1.55, 1.519, -14.783], [6.214, 5.533, -14.774], [8.543, 7.564, -14.899], [13.182, 7.564, -14.904], [8.548, 3.533, -14.82], [3.857, 3.53, -14.828], [8.642, 5.555, -13.176], [3.77, 5.557, -13.195], [8.551, 1.582, -13.09], [3.861, 1.578, -13.085], [5.056, 7.487, -12.786], [7.355, 7.484, -12.78], [9.703, 7.648, -12.703], [12.026, 7.65, -12.708], [7.35, 3.691, -12.638], [5.056, 3.69, -12.642], [2.696, 3.536, -12.469], [9.711, 3.536, -12.45], [6.205, 1.645, -12.187], [10.87, 5.664, -12.088], [1.547, 1.34, -12.017], [6.214, 5.336, -10.382], [9.322, 0.015, -10.29], [3.104, 0.016, -10.289], [9.262, 5.355, -10.268], [3.163, 5.353, -10.271], [10.872, 8.027, -10.272], [4.677, 2.685, -10.248], [7.749, 2.685, -10.25], [10.872, 2.787, -10.139], [7.734, 6.28, -9.729], [4.691, 6.278, -9.732], [10.872, 6.23, -9.687], [1.553, 0.938, -9.672], [7.767, 0.882, -9.676], [4.659, 0.882, -9.675], [6.213, 3.592, -9.626], [9.277, 3.593, -9.62], [3.149, 3.592, -9.62], [7.75, 6.277, -7.768], [4.673, 6.277, -7.769], [10.871, 6.262, -7.742], [7.762, 0.891, -7.741], [4.662, 0.892, -7.74], [1.553, 0.905, -7.731], [6.213, 3.59, -7.719], [9.298, 3.592, -7.699], [3.126, 3.592, -7.7], [7.762, 8.067, -7.194], [4.662, 8.067, -7.195], [10.871, 8.056, -7.19], [9.306, 5.391, -7.183], [3.119, 5.39, -7.183], [6.212, 5.385, -7.178], [10.871, 2.7, -7.18], [7.758, 2.678, -7.162], [4.667, 2.679, -7.162], [0.001, -0.003, -5.268], [10.872, 2.692, -5.256], [12.429, 5.386, -5.262], [7.765, 8.067, -5.268], [4.664, 2.685, -5.252], [6.213, 5.383, -5.262], [10.872, 8.065, -5.266], [7.762, 2.685, -5.252], [9.313, 5.386, -5.262], [7.765, 0.891, -4.69], [9.316, 3.588, -4.692], [10.871, 6.273, -4.692], [1.553, 0.896, -4.695], [3.108, 3.589, -4.692], [4.661, 6.278, -4.687], [4.659, 0.89, -4.69], [6.212, 3.589, -4.686], [7.763, 6.278, -4.687], [7.765, 0.897, -2.781], [9.318, 3.586, -2.781], [10.871, 6.276, -2.781], [1.553, 0.897, -2.781], [3.106, 3.586, -2.781], [4.659, 6.276, -2.781], [4.659, 0.897, -2.781], [6.212, 3.586, -2.781], [7.765, 6.276, -2.781], [0.0, 0.0, -2.193], [10.871, 2.69, -2.193], [12.424, 5.38, -2.193], [7.765, 8.069, -2.193], [4.659, 2.69, -2.193], [6.212, 5.38, -2.193], [10.871, 8.069, -2.193], [7.765, 2.69, -2.193], [9.318, 5.38, -2.193], [0.0, 0.0, -0.294], [10.871, 2.69, -0.294], [12.424, 5.38, -0.294], [7.765, 8.069, -0.294], [4.659, 2.69, -0.294], [6.212, 5.38, -0.294], [10.871, 8.069, -0.294], [7.765, 2.69, -0.294], [9.318, 5.38, -0.294], [7.765, 0.897, 0.294], [9.318, 3.586, 0.294], [10.871, 6.276, 0.294], [1.553, 0.897, 0.294], [3.106, 3.586, 0.294], [4.659, 6.276, 0.294], [4.659, 0.897, 0.294], [6.212, 3.586, 0.294], [7.765, 6.276, 0.294], [7.765, 0.897, 2.193], [9.318, 3.586, 2.193], [10.871, 6.276, 2.193], [1.553, 0.897, 2.193], [3.106, 3.586, 2.193], [4.659, 6.276, 2.193], [4.659, 0.897, 2.193], [6.212, 3.586, 2.193], [7.765, 6.276, 2.193], [0.0, 0.0, 2.781], [10.871, 2.69, 2.781], [12.424, 5.38, 2.781], [7.765, 8.069, 2.781], [4.659, 2.69, 2.781], [6.212, 5.38, 2.781], [10.871, 8.069, 2.781], [7.765, 2.69, 2.781], [9.318, 5.38, 2.781], [0.001, 0.001, 4.674], [10.869, 2.688, 4.671], [12.424, 5.377, 4.664], [7.766, 8.075, 4.67], [4.664, 2.689, 4.675], [6.215, 5.378, 4.67], [10.872, 8.073, 4.674], [7.764, 2.69, 4.668], [9.318, 5.378, 4.67], [7.766, 0.902, 5.29], [9.312, 3.583, 5.288], [10.872, 6.275, 5.276], [1.553, 0.897, 5.289], [3.105, 3.585, 5.274], [4.657, 6.271, 5.276], [4.659, 0.895, 5.29], [6.219, 3.586, 5.293], [7.766, 6.28, 5.275], [10.878, 6.277, 7.149], [4.654, 6.265, 7.15], [3.106, 3.583, 7.15], [7.762, 6.297, 7.15], [9.307, 3.573, 7.168], [4.652, 0.899, 7.178], [1.557, 0.897, 7.176], [6.22, 3.584, 7.18], [7.768, 0.904, 7.174], [10.88, 8.065, 7.777], [4.656, 8.05, 7.766], [4.658, 2.699, 7.771], [10.869, 2.702, 7.782], [9.316, 5.378, 7.759], [6.22, 5.393, 7.774], [3.1, 5.372, 7.788], [3.101, 0.0, 7.803], [7.766, 2.686, 7.848], [10.849, 8.085, 9.636], [4.698, 8.02, 9.62], [9.317, 5.385, 9.598], [6.252, 5.414, 9.634], [4.664, 2.697, 9.648], [10.905, 2.714, 9.658], [3.09, 5.314, 9.659], [3.096, 0.032, 9.714], [7.728, 2.714, 9.76], [4.678, 0.914, 10.241], [1.499, 0.917, 10.283], [3.129, 3.566, 10.335], [7.8, 6.28, 10.355], [10.864, 6.276, 10.367], [4.629, 6.231, 10.383], [7.817, 0.846, 10.404], [6.173, 3.634, 10.324], [9.327, 3.59, 10.425], [12.341, 7.124, 11.99], [9.563, 1.737, 12.077], [7.201, 7.033, 12.209], [4.764, 1.076, 12.491], [2.753, 3.355, 12.31], [5.269, 4.624, 12.206], [9.442, 5.236, 12.356], [2.416, 1.179, 13.841], [2.632, 5.194, 13.937], [7.224, 1.187, 13.978], [7.176, 5.245, 14.066], [5.813, 7.235, 14.169], [8.231, 7.285, 14.58], [1.371, 3.24, 14.445], [3.728, 3.125, 14.557], [10.595, 7.207, 14.391], [3.576, 7.229, 14.845], [8.363, 3.24, 14.483], [6.069, 3.158, 14.669], [0.19, 1.189, 15.138], [4.876, 5.217, 15.214], [9.519, 5.237, 15.279], [4.898, 1.137, 15.376], [2.514, 1.189, 16.795], [7.252, 1.163, 16.878], [7.204, 5.182, 16.881], [2.557, 5.223, 16.841], [4.946, 7.236, 16.831], [9.516, 7.206, 16.813], [4.84, 3.206, 16.824], [9.551, 3.183, 16.764], [0.246, 1.168, 18.42], [4.864, 1.174, 18.337], [4.877, 5.212, 18.376], [9.548, 5.21, 18.378], [6.064, 7.213, 19.093], [10.713, 7.239, 19.064], [6.047, 3.186, 19.054], [1.392, 3.196, 19.045], [8.392, 7.226, 19.098], [3.733, 7.227, 19.098], [8.387, 3.187, 19.043], [3.721, 3.195, 19.075], [2.545, 1.172, 19.745], [7.23, 1.173, 19.776], [7.242, 5.202, 19.779], [2.53, 5.216, 19.763]]}, "structure_relaxed_in_r2scan": {"lattice_angstrom": [[9.318, 0.0, 0.0], [4.659, 8.069, 0.0], [-1.284, 3.682, 36.164]], "species": ["Y", "Y", "Y", "Y", "Cu", "Cu", "Cu", "Cu", "Cu", "Cu", "Cu", "Cu", "Cu", "Cu", "Cu", "Cu", "Cu", "Cu", "Cu", "Cu", "Cu", "Cu", "Cu", "Al", "Al", "Al", "Al", "Al", "Al", "Al", "Al", "Al", "N", "N", "N", "N", "N", "N", "N", "N", "N", "Al", "Al", "Al", "Al", "Al", "Al", "Al", "Al", "Al", "N", "N", "N", "N", "N", "N", "N", "N", "N", "Al", "Al", "Al", "Al", "Al", "Al", "Al", "Al", "Al", "N", "N", "N", "N", "N", "N", "N", "N", "N", "Al", "Al", "Al", "Al", "Al", "Al", "Al", "Al", "Al", "N", "N", "N", "N", "N", "N", "N", "N", "N", "Al", "Al", "Al", "Al", "Al", "Al", "Al", "Al", "Al", "N", "N", "N", "N", "N", "N", "N", "N", "N", "Al", "Al", "Al", "Al", "Al", "Al", "Al", "Al", "Al", "N", "N", "N", "N", "N", "N", "N", "N", "N", "Al", "Al", "Al", "Al", "Al", "Al", "Al", "Al", "Al", "N", "N", "N", "N", "N", "N", "N", "N", "N", "Al", "Al", "Al", "Al", "Al", "Al", "Al", "Al", "Al", "N", "N", "N", "N", "N", "N", "N", "N", "N", "Al", "Al", "Al", "Al", "Al", "Al", "Al", "Al", "Al", "N", "N", "N", "N", "N", "N", "N", "N", "N", "Y", "Y", "Cu", "Y", "Cu", "Y", "Y", "Cu", "Cu", "Cu", "Cu", "Cu", "Cu", "Cu", "Cu", "Cu", "Cu", "Cu", "Cu", "Cu", "Cu", "Cu", "Cu", "Y", "Y", "Y", "Y", "Cu", "Cu", "Cu", "Cu", "Cu", "Cu", "Cu", "Cu", "Cu", "Cu", "Cu", "Cu", "Cu", "Cu", "Cu", "Cu", "Cu", "Cu", "Cu", "Cu"], "cartesian_positions_angstrom": [[6.199, 1.542, -14.906], [10.858, 5.531, -14.886], [1.546, 1.538, -14.814], [6.212, 5.544, -14.761], [8.545, 7.576, -14.9], [13.178, 7.578, -14.904], [8.55, 3.544, -14.826], [3.853, 3.544, -14.841], [8.64, 5.569, -13.166], [3.774, 5.568, -13.198], [8.545, 1.594, -13.086], [3.86, 1.591, -13.105], [5.051, 7.506, -12.788], [7.357, 7.502, -12.784], [9.7, 7.66, -12.688], [12.03, 7.658, -12.689], [7.35, 3.7, -12.641], [5.055, 3.693, -12.656], [2.698, 3.55, -12.475], [9.708, 3.545, -12.459], [6.206, 1.655, -12.185], [10.868, 5.673, -12.1], [1.548, 1.363, -12.054], [6.218, 5.336, -10.42], [9.316, 0.014, -10.329], [3.11, 0.015, -10.328], [9.258, 5.356, -10.297], [3.166, 5.354, -10.296], [10.872, 8.04, -10.289], [4.67, 2.685, -10.291], [7.761, 2.685, -10.291], [10.872, 2.789, -10.159], [7.731, 6.28, -9.717], [4.696, 6.276, -9.721], [10.873, 6.24, -9.686], [1.553, 0.931, -9.675], [7.769, 0.884, -9.663], [4.657, 0.884, -9.664], [6.215, 3.589, -9.641], [9.281, 3.599, -9.605], [3.148, 3.598, -9.608], [7.749, 6.276, -7.796], [4.676, 6.274, -7.797], [10.871, 6.262, -7.77], [7.766, 0.892, -7.764], [4.66, 0.891, -7.764], [1.553, 0.903, -7.766], [6.213, 3.589, -7.755], [9.3, 3.591, -7.721], [3.126, 3.59, -7.722], [7.759, 8.066, -7.182], [4.665, 8.065, -7.183], [10.872, 8.057, -7.179], [9.307, 5.391, -7.172], [3.118, 5.391, -7.173], [6.213, 5.382, -7.168], [10.872, 2.696, -7.166], [7.757, 2.68, -7.153], [4.668, 2.679, -7.154], [0.002, -0.004, -5.277], [10.871, 2.69, -5.264], [12.428, 5.386, -5.27], [7.763, 8.066, -5.276], [4.663, 2.685, -5.261], [6.212, 5.382, -5.27], [10.871, 8.065, -5.274], [7.761, 2.685, -5.26], [9.313, 5.386, -5.269], [7.765, 0.891, -4.683], [9.316, 3.589, -4.684], [10.871, 6.274, -4.683], [1.553, 0.897, -4.685], [3.108, 3.589, -4.684], [4.661, 6.278, -4.68], [4.659, 0.891, -4.683], [6.212, 3.588, -4.678], [7.763, 6.278, -4.68], [7.765, 0.897, -2.781], [9.318, 3.586, -2.781], [10.871, 6.276, -2.781], [1.553, 0.897, -2.781], [3.106, 3.586, -2.781], [4.659, 6.276, -2.781], [4.659, 0.897, -2.781], [6.212, 3.586, -2.781], [7.765, 6.276, -2.781], [0.0, 0.0, -2.193], [10.871, 2.69, -2.193], [12.424, 5.38, -2.193], [7.765, 8.069, -2.193], [4.659, 2.69, -2.193], [6.212, 5.38, -2.193], [10.871, 8.069, -2.193], [7.765, 2.69, -2.193], [9.318, 5.38, -2.193], [0.0, 0.0, -0.294], [10.871, 2.69, -0.294], [12.424, 5.38, -0.294], [7.765, 8.069, -0.294], [4.659, 2.69, -0.294], [6.212, 5.38, -0.294], [10.871, 8.069, -0.294], [7.765, 2.69, -0.294], [9.318, 5.38, -0.294], [7.765, 0.897, 0.294], [9.318, 3.586, 0.294], [10.871, 6.276, 0.294], [1.553, 0.897, 0.294], [3.106, 3.586, 0.294], [4.659, 6.276, 0.294], [4.659, 0.897, 0.294], [6.212, 3.586, 0.294], [7.765, 6.276, 0.294], [7.765, 0.897, 2.193], [9.318, 3.586, 2.193], [10.871, 6.276, 2.193], [1.553, 0.897, 2.193], [3.106, 3.586, 2.193], [4.659, 6.276, 2.193], [4.659, 0.897, 2.193], [6.212, 3.586, 2.193], [7.765, 6.276, 2.193], [0.0, 0.0, 2.781], [10.871, 2.69, 2.781], [12.424, 5.38, 2.781], [7.765, 8.069, 2.781], [4.659, 2.69, 2.781], [6.212, 5.38, 2.781], [10.871, 8.069, 2.781], [7.765, 2.69, 2.781], [9.318, 5.38, 2.781], [-0.003, 0.003, 4.684], [10.864, 2.689, 4.682], [12.419, 5.378, 4.672], [7.761, 8.075, 4.68], [4.658, 2.69, 4.685], [6.211, 5.378, 4.679], [10.866, 8.073, 4.682], [7.759, 2.691, 4.678], [9.312, 5.38, 4.679], [7.76, 0.902, 5.278], [9.308, 3.586, 5.276], [10.867, 6.276, 5.267], [1.548, 0.898, 5.279], [3.101, 3.588, 5.263], [4.653, 6.272, 5.262], [4.655, 0.896, 5.278], [6.213, 3.588, 5.282], [7.761, 6.282, 5.269], [10.871, 6.276, 7.16], [4.647, 6.265, 7.153], [3.099, 3.583, 7.157], [7.756, 6.3, 7.164], [9.297, 3.578, 7.178], [4.647, 0.9, 7.186], [1.55, 0.899, 7.188], [6.216, 3.585, 7.191], [7.759, 0.907, 7.182], [10.872, 8.065, 7.755], [4.646, 8.05, 7.734], [4.652, 2.7, 7.744], [10.858, 2.705, 7.751], [9.308, 5.383, 7.745], [6.21, 5.394, 7.752], [3.096, 5.373, 7.757], [3.098, 0.005, 7.781], [7.758, 2.687, 7.827], [10.85, 8.077, 9.641], [4.682, 8.026, 9.612], [9.306, 5.391, 9.612], [6.24, 5.412, 9.636], [4.657, 2.701, 9.648], [10.884, 2.714, 9.652], [3.083, 5.316, 9.656], [3.09, 0.042, 9.722], [7.73, 2.705, 9.784], [4.678, 0.919, 10.218], [1.492, 0.921, 10.214], [3.115, 3.561, 10.26], [7.782, 6.296, 10.307], [10.864, 6.272, 10.312], [4.624, 6.231, 10.317], [7.803, 0.84, 10.341], [6.168, 3.632, 10.283], [9.326, 3.601, 10.372], [12.372, 7.114, 12.013], [9.647, 1.696, 12.138], [7.269, 6.977, 12.22], [4.813, 1.075, 12.482], [2.776, 3.364, 12.29], [5.305, 4.613, 12.244], [9.516, 5.188, 12.394], [2.484, 1.165, 13.852], [2.68, 5.185, 13.923], [7.272, 1.183, 13.948], [7.226, 5.223, 14.076], [5.85, 7.225, 14.124], [8.282, 7.264, 14.572], [1.422, 3.224, 14.462], [3.782, 3.114, 14.536], [10.642, 7.2, 14.4], [3.623, 7.223, 14.846], [8.412, 3.215, 14.498], [6.116, 3.153, 14.674], [0.256, 1.166, 15.158], [4.92, 5.217, 15.224], [9.556, 5.224, 15.294], [4.924, 1.132, 15.371], [2.555, 1.186, 16.823], [7.285, 1.148, 16.876], [7.238, 5.158, 16.896], [2.587, 5.216, 16.848], [4.987, 7.233, 16.832], [9.547, 7.203, 16.808], [4.875, 3.198, 16.811], [9.59, 3.17, 16.767], [0.276, 1.165, 18.422], [4.908, 1.167, 18.328], [4.907, 5.206, 18.368], [9.582, 5.207, 18.366], [6.096, 7.208, 19.086], [10.745, 7.233, 19.062], [6.075, 3.179, 19.051], [1.421, 3.192, 19.047], [8.426, 7.223, 19.094], [3.768, 7.221, 19.093], [8.417, 3.19, 19.035], [3.753, 3.184, 19.059], [2.574, 1.167, 19.751], [7.27, 1.172, 19.771], [7.268, 5.198, 19.779], [2.57, 5.21, 19.762]]}}, {"contact_face": "(0001)", "contact_strains_percent": [-5.0, -5.0], "area_angstrom2": 58.5, "formula": "Al63Cu47N63Y12", "electron_barrier_eV": 2.54, "hole_barrier_eV": 3.07, "interface_energy_J_per_m2": 1.43, "rough_electron_barrier_at_the_opposite_face_eV": 2.88, "k_mesh": [4, 4, 1], "largest_force_eV_per_angstrom": 0.116, "relaxation_settled": true, "thickest_mixed_layer_angstrom": 0.0, "contact_atoms": 59, "contact_atoms_over_3.6_angstrom_from_the_semiconductors": 45, "structure_from_the_learned_potential": {"lattice_angstrom": [[6.212, 5.38, 0.0], [-7.765, 2.69, 0.0], [3.735, -0.694, 37.533]], "species": ["Cu", "Cu", "Cu", "Cu", "Cu", "Cu", "Cu", "Cu", "Cu", "Y", "Y", "Y", "Cu", "Cu", "Cu", "Cu", "Cu", "Cu", "Al", "Al", "Al", "Al", "Al", "Al", "Al", "N", "N", "N", "N", "N", "N", "N", "Al", "Al", "Al", "Al", "Al", "Al", "Al", "N", "N", "N", "N", "N", "N", "N", "Al", "Al", "Al", "Al", "Al", "Al", "Al", "N", "N", "N", "N", "N", "N", "N", "Al", "Al", "Al", "Al", "Al", "Al", "Al", "N", "N", "N", "N", "N", "N", "N", "Al", "Al", "Al", "Al", "Al", "Al", "Al", "N", "N", "N", "N", "N", "N", "N", "Al", "Al", "Al", "Al", "Al", "Al", "Al", "N", "N", "N", "N", "N", "N", "N", "Al", "Al", "Al", "Al", "Al", "Al", "Al", "N", "N", "N", "N", "N", "N", "N", "Al", "Al", "Al", "Al", "Al", "Al", "Al", "N", "N", "N", "N", "N", "N", "N", "Al", "Al", "Al", "Al", "Al", "Al", "Al", "N", "N", "N", "N", "N", "N", "N", "Y", "Y", "Cu", "Cu", "Y", "Cu", "Cu", "Cu", "Cu", "Cu", "Cu", "Cu", "Cu", "Cu", "Y", "Y", "Y", "Cu", "Cu", "Cu", "Cu", "Cu", "Cu", "Cu", "Cu", "Cu", "Cu", "Cu", "Cu", "Cu", "Cu", "Cu", "Y", "Y", "Y", "Cu", "Cu", "Cu", "Cu", "Cu", "Cu"], "cartesian_positions_angstrom": [[0.489, 6.974, -14.965], [-4.92, 3.847, -14.965], [-3.37, 2.03, -14.952], [1.282, 2.951, -14.912], [-0.298, 4.723, -14.9], [-1.044, 2.484, -14.882], [3.621, 3.387, -14.87], [-1.835, 6.528, -14.86], [4.39, 5.623, -14.853], [2.016, 5.183, -13.208], [0.541, 0.743, -13.188], [-2.602, 4.232, -13.137], [-4.683, 2.483, -12.87], [-0.556, 6.075, -12.683], [2.585, 2.531, -12.669], [-2.068, 1.55, -12.592], [-0.015, 3.387, -12.489], [4.647, 4.307, -12.48], [-4.66, 2.685, -10.404], [1.553, 2.706, -10.315], [-1.522, 2.666, -10.299], [-0.022, 5.363, -10.297], [-3.143, 5.468, -10.224], [3.195, 5.389, -10.2], [-1.606, 7.999, -10.126], [-3.099, 3.621, -9.785], [-6.237, 3.565, -9.752], [1.575, 6.257, -9.75], [0.005, 3.583, -9.666], [3.071, 3.609, -9.607], [-1.55, 6.236, -9.582], [-1.528, 0.918, -9.567], [-3.106, 3.595, -7.8], [1.557, 6.273, -7.787], [-6.211, 3.583, -7.78], [0.003, 3.586, -7.749], [3.09, 3.588, -7.708], [-1.547, 6.258, -7.688], [-1.55, 0.912, -7.676], [-4.653, 2.69, -7.226], [1.543, 2.672, -7.175], [-1.563, 2.716, -7.175], [0.022, 5.375, -7.172], [-3.117, 5.369, -7.172], [-7.752, 2.688, -7.17], [3.098, 5.387, -7.165], [-4.655, 2.689, -5.285], [-3.11, 5.372, -5.258], [-1.557, 2.703, -5.261], [0.012, 5.378, -5.26], [0.01, 0.001, -5.255], [1.548, 2.682, -5.261], [3.1, 5.383, -5.255], [-6.203, 3.582, -4.687], [3.102, 3.586, -4.69], [-3.113, 3.584, -4.684], [-1.552, 6.272, -4.693], [-1.551, 0.9, -4.694], [0.0, 3.586, -4.684], [1.553, 6.283, -4.684], [-6.212, 3.586, -2.781], [3.106, 3.586, -2.781], [-3.106, 3.586, -2.781], [-1.553, 6.276, -2.781], [-1.553, 0.897, -2.781], [0.0, 3.586, -2.781], [1.553, 6.276, -2.781], [-4.659, 2.69, -2.193], [-3.106, 5.38, -2.193], [-1.553, 2.69, -2.193], [0.0, 5.38, -2.193], [0.0, 0.0, -2.193], [1.553, 2.69, -2.193], [3.106, 5.38, -2.193], [-4.659, 2.69, -0.294], [-3.106, 5.38, -0.294], [-1.553, 2.69, -0.294], [0.0, 5.38, -0.294], [0.0, 0.0, -0.294], [1.553, 2.69, -0.294], [3.106, 5.38, -0.294], [-6.212, 3.586, 0.294], [3.106, 3.586, 0.294], [-3.106, 3.586, 0.294], [-1.553, 6.276, 0.294], [-1.553, 0.897, 0.294], [0.0, 3.586, 0.294], [1.553, 6.276, 0.294], [-6.212, 3.586, 2.193], [3.106, 3.586, 2.193], [-3.106, 3.586, 2.193], [-1.553, 6.276, 2.193], [-1.553, 0.897, 2.193], [0.0, 3.586, 2.193], [1.553, 6.276, 2.193], [-4.659, 2.69, 2.781], [-3.106, 5.38, 2.781], [-1.553, 2.69, 2.781], [0.0, 5.38, 2.781], [0.0, 0.0, 2.781], [1.553, 2.69, 2.781], [3.106, 5.38, 2.781], [-4.653, 2.688, 4.675], [-3.104, 5.377, 4.676], [-1.553, 2.694, 4.675], [-0.0, 5.378, 4.676], [-0.003, -0.001, 4.676], [1.555, 2.694, 4.677], [3.106, 5.378, 4.667], [-6.209, 3.585, 5.264], [3.111, 3.59, 5.282], [-3.104, 3.585, 5.293], [-1.554, 6.273, 5.281], [-1.562, 0.9, 5.275], [-0.002, 3.587, 5.287], [1.556, 6.27, 5.281], [-6.207, 3.587, 7.141], [-1.571, 0.91, 7.155], [1.559, 6.262, 7.165], [-1.565, 6.272, 7.17], [3.118, 3.586, 7.17], [0.002, 3.597, 7.18], [-3.1, 3.58, 7.189], [-0.016, 0.016, 7.718], [1.564, 2.69, 7.748], [-4.664, 2.67, 7.764], [0.001, 5.401, 7.787], [-3.112, 5.37, 7.802], [-1.541, 2.685, 7.805], [3.111, 5.373, 7.822], [-0.02, 0.05, 9.565], [1.557, 2.664, 9.612], [-4.696, 2.666, 9.632], [-0.032, 5.457, 9.672], [-1.479, 2.7, 9.702], [-3.098, 5.341, 9.703], [3.133, 5.362, 9.718], [-6.237, 3.572, 10.191], [-1.593, 6.347, 10.252], [0.055, 3.646, 10.261], [-3.111, 3.522, 10.294], [3.076, 3.559, 10.378], [-1.557, 0.891, 10.43], [1.593, 6.252, 10.448], [-3.233, 2.148, 12.101], [1.191, 4.253, 12.104], [-4.211, 5.303, 12.131], [-6.083, 3.667, 12.123], [-2.219, 7.352, 12.215], [-2.744, 4.911, 14.102], [-5.868, 2.219, 14.105], [0.354, 1.362, 14.169], [3.448, 4.038, 14.202], [-5.072, 4.453, 14.199], [-1.176, 3.143, 14.238], [-0.433, 5.393, 14.272], [-1.971, 0.902, 14.364], [1.915, 5.863, 14.372], [1.119, 3.603, 16.172], [-3.513, 2.691, 16.198], [-1.972, 7.179, 16.137], [-0.899, 1.796, 16.374], [0.599, 6.323, 16.381], [-4.056, 5.372, 16.33], [-6.1, 3.596, 16.326], [3.207, 5.344, 16.414], [-1.494, 4.502, 16.337], [-5.075, 4.479, 18.423], [-1.97, 0.895, 18.43], [-0.429, 5.39, 18.421], [-1.193, 3.146, 18.412], [-5.856, 2.248, 18.439], [3.456, 4.023, 18.447], [0.368, 1.347, 18.423], [1.901, 5.826, 18.448], [-2.755, 4.935, 18.418], [1.134, 3.587, 20.399], [-3.519, 2.694, 20.383], [-1.977, 7.179, 20.385], [-0.933, 1.798, 20.508], [0.612, 6.282, 20.57], [-4.046, 5.377, 20.553], [-6.101, 3.578, 20.548], [3.188, 5.38, 20.542], [-1.449, 4.502, 20.53]]}, "structure_relaxed_in_r2scan": {"lattice_angstrom": [[6.212, 5.38, 0.0], [-7.765, 2.69, 0.0], [3.72, -0.695, 37.574]], "species": ["Cu", "Cu", "Cu", "Cu", "Cu", "Cu", "Cu", "Cu", "Cu", "Y", "Y", "Y", "Cu", "Cu", "Cu", "Cu", "Cu", "Cu", "Al", "Al", "Al", "Al", "Al", "Al", "Al", "N", "N", "N", "N", "N", "N", "N", "Al", "Al", "Al", "Al", "Al", "Al", "Al", "N", "N", "N", "N", "N", "N", "N", "Al", "Al", "Al", "Al", "Al", "Al", "Al", "N", "N", "N", "N", "N", "N", "N", "Al", "Al", "Al", "Al", "Al", "Al", "Al", "N", "N", "N", "N", "N", "N", "N", "Al", "Al", "Al", "Al", "Al", "Al", "Al", "N", "N", "N", "N", "N", "N", "N", "Al", "Al", "Al", "Al", "Al", "Al", "Al", "N", "N", "N", "N", "N", "N", "N", "Al", "Al", "Al", "Al", "Al", "Al", "Al", "N", "N", "N", "N", "N", "N", "N", "Al", "Al", "Al", "Al", "Al", "Al", "Al", "N", "N", "N", "N", "N", "N", "N", "Al", "Al", "Al", "Al", "Al", "Al", "Al", "N", "N", "N", "N", "N", "N", "N", "Y", "Y", "Cu", "Cu", "Y", "Cu", "Cu", "Cu", "Cu", "Cu", "Cu", "Cu", "Cu", "Cu", "Y", "Y", "Y", "Cu", "Cu", "Cu", "Cu", "Cu", "Cu", "Cu", "Cu", "Cu", "Cu", "Cu", "Cu", "Cu", "Cu", "Cu", "Y", "Y", "Y", "Cu", "Cu", "Cu", "Cu", "Cu", "Cu"], "cartesian_positions_angstrom": [[0.491, 6.988, -14.975], [-4.913, 3.865, -14.984], [-3.372, 2.041, -14.964], [1.285, 2.972, -14.935], [-0.291, 4.737, -14.914], [-1.049, 2.501, -14.914], [3.621, 3.398, -14.881], [-1.835, 6.54, -14.881], [4.386, 5.638, -14.864], [2.009, 5.185, -13.199], [0.542, 0.788, -13.22], [-2.582, 4.237, -13.149], [-4.687, 2.504, -12.878], [-0.564, 6.106, -12.683], [2.608, 2.547, -12.664], [-2.064, 1.538, -12.582], [-0.012, 3.401, -12.491], [4.667, 4.321, -12.472], [-4.658, 2.682, -10.404], [1.544, 2.714, -10.325], [-1.511, 2.666, -10.309], [-0.03, 5.354, -10.3], [-3.149, 5.454, -10.274], [3.19, 5.394, -10.241], [-1.598, 8.001, -10.214], [-3.1, 3.604, -9.763], [-6.226, 3.571, -9.743], [1.564, 6.261, -9.737], [0.003, 3.585, -9.631], [3.077, 3.607, -9.616], [-1.558, 6.245, -9.601], [-1.526, 0.91, -9.585], [-3.103, 3.593, -7.816], [1.556, 6.269, -7.803], [-6.214, 3.582, -7.804], [0.001, 3.585, -7.748], [3.093, 3.588, -7.734], [-1.551, 6.261, -7.722], [-1.548, 0.907, -7.71], [-4.655, 2.688, -7.217], [1.547, 2.672, -7.166], [-1.565, 2.707, -7.162], [0.016, 5.379, -7.161], [-3.116, 5.37, -7.165], [-7.753, 2.687, -7.161], [3.1, 5.386, -7.159], [-4.658, 2.69, -5.295], [-3.111, 5.372, -5.268], [-1.559, 2.7, -5.266], [0.009, 5.38, -5.266], [0.007, -0.001, -5.265], [1.55, 2.68, -5.269], [3.101, 5.383, -5.264], [-6.206, 3.581, -4.68], [3.103, 3.587, -4.682], [-3.113, 3.584, -4.678], [-1.554, 6.272, -4.684], [-1.551, 0.899, -4.684], [0.001, 3.585, -4.679], [1.554, 6.284, -4.679], [-6.212, 3.586, -2.781], [3.106, 3.586, -2.781], [-3.106, 3.586, -2.781], [-1.553, 6.276, -2.781], [-1.553, 0.897, -2.781], [0.0, 3.586, -2.781], [1.553, 6.276, -2.781], [-4.659, 2.69, -2.193], [-3.106, 5.38, -2.193], [-1.553, 2.69, -2.193], [0.0, 5.38, -2.193], [0.0, 0.0, -2.193], [1.553, 2.69, -2.193], [3.106, 5.38, -2.193], [-4.659, 2.69, -0.294], [-3.106, 5.38, -0.294], [-1.553, 2.69, -0.294], [0.0, 5.38, -0.294], [0.0, 0.0, -0.294], [1.553, 2.69, -0.294], [3.106, 5.38, -0.294], [-6.212, 3.586, 0.294], [3.106, 3.586, 0.294], [-3.106, 3.586, 0.294], [-1.553, 6.276, 0.294], [-1.553, 0.897, 0.294], [0.0, 3.586, 0.294], [1.553, 6.276, 0.294], [-6.212, 3.586, 2.193], [3.106, 3.586, 2.193], [-3.106, 3.586, 2.193], [-1.553, 6.276, 2.193], [-1.553, 0.897, 2.193], [0.0, 3.586, 2.193], [1.553, 6.276, 2.193], [-4.659, 2.69, 2.781], [-3.106, 5.38, 2.781], [-1.553, 2.69, 2.781], [0.0, 5.38, 2.781], [0.0, 0.0, 2.781], [1.553, 2.69, 2.781], [3.106, 5.38, 2.781], [-4.652, 2.685, 4.68], [-3.103, 5.374, 4.681], [-1.55, 2.693, 4.68], [-0.001, 5.378, 4.68], [-0.001, -0.002, 4.682], [1.555, 2.692, 4.682], [3.108, 5.376, 4.672], [-6.206, 3.585, 5.257], [3.114, 3.587, 5.273], [-3.101, 3.583, 5.285], [-1.554, 6.272, 5.275], [-1.56, 0.899, 5.266], [0.001, 3.588, 5.281], [1.559, 6.267, 5.269], [-6.205, 3.584, 7.146], [-1.568, 0.904, 7.16], [1.561, 6.258, 7.165], [-1.56, 6.271, 7.177], [3.124, 3.583, 7.173], [0.006, 3.594, 7.188], [-3.093, 3.575, 7.195], [-0.012, 0.014, 7.705], [1.57, 2.688, 7.734], [-4.66, 2.667, 7.738], [0.004, 5.398, 7.771], [-3.106, 5.366, 7.785], [-1.534, 2.679, 7.788], [3.112, 5.37, 7.798], [-0.018, 0.042, 9.569], [1.564, 2.665, 9.617], [-4.691, 2.658, 9.622], [-0.025, 5.451, 9.678], [-1.487, 2.692, 9.709], [-3.091, 5.337, 9.707], [3.128, 5.362, 9.72], [-6.229, 3.571, 10.156], [-1.585, 6.343, 10.232], [0.056, 3.636, 10.231], [-3.114, 3.518, 10.246], [3.089, 3.554, 10.335], [-1.55, 0.882, 10.379], [1.588, 6.258, 10.391], [-3.274, 2.203, 12.125], [1.121, 4.219, 12.145], [-4.249, 5.342, 12.132], [-6.111, 3.684, 12.1], [-2.219, 7.333, 12.226], [-2.772, 4.937, 14.093], [-5.89, 2.243, 14.099], [0.33, 1.386, 14.147], [3.426, 4.065, 14.206], [-5.099, 4.476, 14.192], [-1.202, 3.166, 14.228], [-0.458, 5.417, 14.263], [-1.988, 0.918, 14.34], [1.896, 5.883, 14.351], [1.105, 3.612, 16.197], [-3.54, 2.714, 16.238], [-1.989, 7.194, 16.203], [-0.931, 1.81, 16.364], [0.588, 6.325, 16.381], [-4.07, 5.395, 16.324], [-6.126, 3.607, 16.321], [3.187, 5.376, 16.409], [-1.502, 4.516, 16.336], [-5.091, 4.495, 18.436], [-1.986, 0.912, 18.44], [-0.446, 5.409, 18.436], [-1.207, 3.164, 18.423], [-5.874, 2.263, 18.447], [3.44, 4.041, 18.452], [0.349, 1.369, 18.428], [1.885, 5.841, 18.46], [-2.771, 4.95, 18.428], [1.121, 3.604, 20.418], [-3.537, 2.707, 20.391], [-1.991, 7.194, 20.416], [-0.948, 1.814, 20.527], [0.595, 6.299, 20.594], [-4.058, 5.39, 20.567], [-6.119, 3.596, 20.562], [3.181, 5.396, 20.561], [-1.47, 4.514, 20.548]]}}], "notes_on_the_results": {"notes": ["the search could add or remove atoms at the chemical potentials given, as if from a reservoir, and the interface energy includes what that gained; had the two crystals been their only source, with pure elements left over, the same cells would give 1.70 J/m², or less if those elements reacted in turn"]}, "run_times": ["structure search with the learned potential PET-MAD, 3 runs (185 to 255 atoms): 1,400 to 1,894 s each on 16 vCPUs (AMD EPYC).", "r²SCAN relaxation in our DFT code, 2 runs (185 to 232 atoms): 361 to 411 s each on 16 vCPUs (Intel Xeon).", "r²SCAN single point in our DFT code (232 atoms): 4,004 s on 16 vCPUs (Intel Xeon).", "r²SCAN single point in our DFT code (185 atoms): 311 s on 16 vCPUs (Intel Xeon)."]}